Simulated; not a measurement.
{"formula": "Ba3AgSb2O9", "space_group": "P-3m1", "property": "magnetic moments under pressure", "method": {"name": "r²SCAN, from cells of slightly less and more volume with the shape and atoms relaxed, at 0 K", "program": "dft", "known_error": "In our tests of r²SCAN on three strongly magnetic metals, the net moment's fall with pressure was within 12% of the measured one in two of them, but three times too small in YFe₂, and in 29 crystals whose d ln m/d ln V was 1 or more, another meta-GGA found no magnetic order in half, and typically differed by a factor of two in the rest."}, "notes": ["The values leave out spin–orbit coupling.", "The remaining notes are on the crystal's structure and ground state.", "Without a U, r²SCAN can turn an insulating oxide or halide with moments into a metal.", "r²SCAN can give a metal moments that are too large, or that the real one lacks, and can choose the wrong order."], "caution": "The crystal's structure or ground state is in some doubt; see the notes after the results.", "values": {"log_moment_slope_with_log_volume": 0.04, "hydrostatic_bulk_modulus_GPa": 131}, "structure": {"cell": {"a": 5.859, "c": 7.264}, "sites": [["Ag", "1a", 0, 0, 0], ["Ba", "1b", 0, 0, 0.5], ["Ba", "2d", "1/3", "2/3", 0.1516], ["Sb", "2d", "1/3", "2/3", 0.6636], ["O", "3f", 0.5, 0, 0.5], ["O", "6i", 0.175, 0.825, 0.8147]], "relaxed_in": "r²SCAN", "starting_structure": "a calculated one from the Alexandria database"}, "ground_state": {"method": "r²SCAN", "program": "dft", "energy_above_hull_meV_per_atom": 24, "magnetic_order": "antiferromagnetic", "kind_of_order_is_decided_in_this_method": false}, "notes_on_the_results": {"notes": ["With 2% less and more volume (steps of 0.02 in ln V), and the shape and atoms relaxed, in the same magnetic order, the pressure changes by +2.76 and −2.48 GPa, which is a bulk modulus of 131 GPa. Each 1% of volume changes a by 0.34% and c by 0.33%.", "The integral of the spin density's size, which is 0.07 μB per atom, changes by −0.08% when squeezed and by +0.08% when stretched, so d ln m/d ln V is 0.04.", "The remaining notes are on the crystal's structure and ground state.", "The magnetic order is undecided, since the lowest states are too close to rank with confidence.", "The Ag ions lie on a symmetry axis and, by a rough count from the net moment, may have their d level partly filled, and no run started from a Jahn–Teller distortion that alternates from ion to ion. So r²SCAN could have missed a gap that needs such a distortion, or an order of the orbitals or charges."]}, "run_times": {"this_property": ["r²SCAN relaxation in a fixed cell, 5 runs (30 atoms, 243 k-points, spin-polarised): from 31 s (2 steps) to 84 s (6 steps) on 16 vCPUs, summing to 4.5 min."]}}